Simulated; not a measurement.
{"material": "Ni(111) on Mo₂N(001) (anti-anatase structure)", "family": "metal films on ceramics with which they would react", "design": {"metal": "Ni(111)", "substrate": "Mo2N(001)"}, "interface": "Ni(111) on Mo₂N(001) (anti-anatase structure)", "metal_structure": "fcc", "model": "A clean film on a clean face, at 0 K. It is strained to a common cell with at least six of its atoms to a layer, and never to a smaller one or a multiple of that, even where the two lattices match, so it usually meets the face at many different sites. The work of adhesion is the work to part them, or twice the metal's surface energy if that is less. The contact angle follows from it by the Young–Dupré equation.", "method": "r²SCAN+rVV10 with PAW at 450 eV, in the DFT code. The learned potential PET-MAD searched for the face's reconstruction and the film's placing, and DFT relaxed the lowest that it found, with the ceramic's lower half held and the film's outer layers rigid. There is no dipole correction. Each material's crystal and surface energy, and an insulator's band edges, were calculated once beforehand, and aren't among this design's timed runs.", "check_against_measurements": {"summary": "This method failed its check. On 45 pairs that would react, changes in the work of adhesion were 1.3 J/m² from those of liquid drops, mostly read at second hand, where 0.45 was allowed and predicting none gives 0.94. Under half of the large changes had the right sign. The drops' works were divided by 0.78, for temperature. A real drop lies on the products of its reaction, while this film lies on the unreacted crystal. The angle was not scored, and the height and any barrier are unchecked.", "properties": {}}, "warnings": ["The pair was screened for reactions by a potential with no spin, which can miss this metal's."], "work_of_adhesion_J_per_m2": 3.79, "work_to_part_J_per_m2": 3.79, "work_to_part_before_sides_relax_J_per_m2": 4.28, "work_to_part_by_PET_MAD_J_per_m2": 3.45, "contact_angle_degrees": 58, "metal_surface_energy_J_per_m2": 2.47, "ceramic_surface_energy_mean_of_both_faces_J_per_m2": 2.3, "first_layer_above_highest_ceramic_atom_angstrom": 2.1, "first_layer_to_nearest_ceramic_atom": {"Ni–Mo": {"least_angstrom": 2.4, "mean_angstrom": 2.53}, "Ni–N": {"least_angstrom": 2.05, "mean_angstrom": 2.74}}, "in_the_top_angstrom_of_a_cell_of_the_bare_face": "1 N and 2 Mo", "area_angstrom2": 72.2, "film_principal_strains": [0.0005, -0.0097], "angle_as_laid_between_film_shortest_in_plane_bond_and_face_shortest_repeat_degrees": 0.0, "k_mesh": [6, 2, 1], "crystals": ["Mo₂N is indexed in I41/amd, with a = 4.248 Å, c = 7.903 Å, as DFT relaxed it. It started from the Crystallography Open Database's entry 1541975, which PET-MAD relaxed first."], "structure_relaxed_by_PET_MAD": {"cell_angstrom": [[4.248, 0.0, 0.0], [0.0, 16.991, 0.0], [0.0, 0.0, 29.375]], "elements": ["Mo", "Mo", "Mo", "Mo", "N", "N", "N", "N", "Mo", "Mo", "Mo", "Mo", "Mo", "Mo", "Mo", "Mo", "N", "N", "N", "N", "Mo", "Mo", "Mo", "Mo", "Mo", "Mo", "Mo", "Mo", "N", "N", "N", "N", "Mo", "Mo", "Mo", "Mo", "Mo", "Mo", "Mo", "Mo", "N", "N", "N", "N", "Mo", "Mo", "Mo", "Mo", "Mo", "Mo", "Mo", "Mo", "N", "N", "N", "N", "Mo", "Mo", "Mo", "Mo", "Mo", "Mo", "Mo", "Mo", "N", "N", "N", "N", "Mo", "Mo", "Mo", "Mo", "Ni", "Ni", "Ni", "Ni", "Ni", "Ni", "Ni", "Ni", "Ni", "Ni", "Ni", "Ni", "Ni", "Ni", "Ni", "Ni", "Ni", "Ni", "Ni", "Ni", "Ni", "Ni", "Ni", "Ni", "Ni", "Ni", "Ni", "Ni", "Ni", "Ni", "Ni", "Ni", "Ni", "Ni", "Ni", "Ni", "Ni", "Ni", "Ni", "Ni", "Ni", "Ni", "Ni", "Ni", "Ni", "Ni", "Ni", "Ni", "Ni", "Ni", "Ni", "Ni", "Ni", "Ni", "Ni", "Ni"], "positions_angstrom": [[0.012, 0.001, 5.77], [0.012, 4.249, 5.77], [0.012, 8.496, 5.77], [0.012, 12.744, 5.77], [4.247, 2.123, 5.5], [4.247, 6.371, 5.5], [4.247, 10.618, 5.5], [4.247, 14.866, 5.5], [2.124, 2.125, 5.861], [2.124, 6.373, 5.861], [2.124, 10.621, 5.861], [2.124, 14.868, 5.861], [2.127, 16.989, 7.546], [2.127, 4.246, 7.546], [2.127, 8.494, 7.546], [2.127, 12.741, 7.546], [4.247, 16.99, 7.765], [4.247, 4.247, 7.765], [4.247, 8.495, 7.765], [4.247, 12.742, 7.765], [4.241, 2.124, 7.66], [4.241, 6.371, 7.66], [4.241, 10.619, 7.66], [4.241, 14.867, 7.66], [2.124, 2.124, 9.612], [2.124, 6.372, 9.612], [2.124, 10.619, 9.612], [2.124, 14.867, 9.612], [2.124, 0.0, 9.722], [2.124, 4.248, 9.722], [2.124, 8.496, 9.722], [2.124, 12.743, 9.722], [0.0, 0.0, 9.832], [0.0, 4.248, 9.832], [0.0, 8.496, 9.832], [0.0, 12.743, 9.832], [0.005, 2.128, 11.489], [-0.001, 6.375, 11.506], [-0.0, 10.614, 11.503], [0.006, 14.865, 11.484], [2.121, 2.127, 11.698], [2.115, 6.372, 11.706], [2.116, 10.614, 11.706], [2.122, 14.862, 11.695], [2.138, 0.003, 11.788], [2.144, 4.255, 11.793], [2.143, 8.496, 11.799], [2.141, 12.738, 11.791], [4.256, 0.006, 13.646], [4.204, 4.254, 13.71], [4.186, 8.498, 13.707], [4.218, 12.742, 13.71], [0.012, 2.129, 13.547], [-0.006, 6.371, 13.571], [-0.004, 10.62, 13.568], [0.015, 14.862, 13.54], [2.151, 2.117, 13.828], [2.146, 6.366, 13.848], [2.144, 10.649, 13.847], [2.15, 14.879, 13.821], [2.168, 16.982, 15.624], [2.095, 4.211, 15.642], [2.076, 8.513, 15.646], [2.112, 12.795, 15.64], [0.029, 0.006, 15.721], [-0.059, 4.237, 15.819], [-0.075, 8.508, 15.805], [-0.042, 12.777, 15.821], [4.375, 2.111, 15.639], [4.409, 6.363, 15.679], [4.396, 10.654, 15.675], [4.368, 14.896, 15.627], [5.786, 17.119, 17.98], [3.655, 15.899, 17.858], [5.81, 19.526, 17.766], [3.644, 18.319, 17.908], [5.806, 22.008, 17.907], [3.7, 20.768, 17.708], [5.811, 24.367, 17.854], [3.643, 23.183, 17.971], [5.813, 26.829, 17.822], [3.704, 25.6, 17.721], [5.801, 29.197, 17.946], [3.645, 28.017, 17.966], [5.812, 31.677, 17.739], [3.693, 30.422, 17.72], [2.95, 17.101, 19.918], [5.067, 15.875, 19.878], [2.938, 19.553, 19.839], [5.066, 18.339, 19.894], [2.942, 21.942, 19.897], [5.054, 20.744, 19.837], [2.936, 24.409, 19.885], [5.068, 23.181, 19.911], [2.935, 26.793, 19.873], [5.05, 25.602, 19.841], [2.948, 29.26, 19.906], [5.069, 28.016, 19.912], [2.944, 31.656, 19.818], [5.059, 30.466, 19.844], [4.343, 17.106, 21.874], [2.219, 15.892, 21.874], [4.343, 19.533, 21.874], [2.219, 18.319, 21.874], [4.343, 21.96, 21.874], [2.219, 20.747, 21.874], [4.343, 24.388, 21.874], [2.219, 23.174, 21.874], [4.343, 26.815, 21.874], [2.219, 25.601, 21.874], [4.343, 29.242, 21.874], [2.219, 28.028, 21.874], [4.343, 31.669, 21.874], [2.219, 30.456, 21.874], [5.759, 17.106, 23.875], [3.635, 15.892, 23.875], [5.759, 19.533, 23.875], [3.635, 18.319, 23.875], [5.759, 21.96, 23.875], [3.635, 20.747, 23.875], [5.759, 24.388, 23.875], [3.635, 23.174, 23.875], [5.759, 26.815, 23.875], [3.635, 25.601, 23.875], [5.759, 29.242, 23.875], [3.635, 28.028, 23.875], [5.759, 31.67, 23.875], [3.635, 30.456, 23.875]]}, "structure_relaxed_by_DFT": {"cell_angstrom": [[4.248, 0.0, 0.0], [0.0, 16.991, 0.0], [0.0, 0.0, 29.375]], "elements": ["Mo", "Mo", "Mo", "Mo", "N", "N", "N", "N", "Mo", "Mo", "Mo", "Mo", "Mo", "Mo", "Mo", "Mo", "N", "N", "N", "N", "Mo", "Mo", "Mo", "Mo", "Mo", "Mo", "Mo", "Mo", "N", "N", "N", "N", "Mo", "Mo", "Mo", "Mo", "Mo", "Mo", "Mo", "Mo", "N", "N", "N", "N", "Mo", "Mo", "Mo", "Mo", "Mo", "Mo", "Mo", "Mo", "N", "N", "N", "N", "Mo", "Mo", "Mo", "Mo", "Mo", "Mo", "Mo", "Mo", "N", "N", "N", "N", "Mo", "Mo", "Mo", "Mo", "Ni", "Ni", "Ni", "Ni", "Ni", "Ni", "Ni", "Ni", "Ni", "Ni", "Ni", "Ni", "Ni", "Ni", "Ni", "Ni", "Ni", "Ni", "Ni", "Ni", "Ni", "Ni", "Ni", "Ni", "Ni", "Ni", "Ni", "Ni", "Ni", "Ni", "Ni", "Ni", "Ni", "Ni", "Ni", "Ni", "Ni", "Ni", "Ni", "Ni", "Ni", "Ni", "Ni", "Ni", "Ni", "Ni", "Ni", "Ni", "Ni", "Ni", "Ni", "Ni", "Ni", "Ni", "Ni", "Ni"], "positions_angstrom": [[0.012, 0.001, 5.77], [0.012, 4.249, 5.77], [0.012, 8.496, 5.77], [0.012, 12.744, 5.77], [4.247, 2.123, 5.5], [4.247, 6.371, 5.5], [4.247, 10.618, 5.5], [4.247, 14.866, 5.5], [2.124, 2.125, 5.861], [2.124, 6.373, 5.861], [2.124, 10.621, 5.861], [2.124, 14.868, 5.861], [2.127, 16.989, 7.546], [2.127, 4.246, 7.546], [2.127, 8.494, 7.546], [2.127, 12.741, 7.546], [4.247, 16.99, 7.765], [4.247, 4.247, 7.765], [4.247, 8.495, 7.765], [4.247, 12.742, 7.765], [4.241, 2.124, 7.66], [4.241, 6.371, 7.66], [4.241, 10.619, 7.66], [4.241, 14.867, 7.66], [2.124, 2.124, 9.612], [2.124, 6.372, 9.612], [2.124, 10.619, 9.612], [2.124, 14.867, 9.612], [2.124, 0.0, 9.722], [2.124, 4.248, 9.722], [2.124, 8.496, 9.722], [2.124, 12.743, 9.722], [0.0, 0.0, 9.832], [0.0, 4.248, 9.832], [0.0, 8.496, 9.832], [0.0, 12.743, 9.832], [-0.001, 2.127, 11.498], [-0.004, 6.374, 11.51], [-0.004, 10.621, 11.509], [-0.001, 14.868, 11.494], [2.121, 2.139, 11.714], [2.113, 6.38, 11.719], [2.115, 10.626, 11.72], [2.122, 14.867, 11.713], [2.112, 0.009, 11.784], [2.113, 4.263, 11.798], [2.108, 8.502, 11.798], [2.112, 12.743, 11.797], [4.254, 0.007, 13.534], [4.216, 4.25, 13.638], [4.206, 8.504, 13.603], [4.221, 12.758, 13.642], [0.005, 2.13, 13.564], [-0.008, 6.378, 13.58], [-0.009, 10.632, 13.58], [0.004, 14.876, 13.557], [2.139, 2.141, 13.84], [2.143, 6.38, 13.85], [2.14, 10.634, 13.85], [2.135, 14.872, 13.836], [2.161, 16.994, 15.621], [2.085, 4.232, 15.615], [2.065, 8.513, 15.613], [2.094, 12.782, 15.618], [0.032, 0.015, 15.573], [-0.07, 4.253, 15.741], [-0.094, 8.51, 15.69], [-0.057, 12.772, 15.745], [4.324, 2.128, 15.666], [4.385, 6.37, 15.697], [4.37, 10.652, 15.694], [4.316, 14.896, 15.653], [5.812, 17.088, 17.962], [3.685, 15.878, 17.885], [5.84, 19.494, 17.737], [3.684, 18.286, 17.913], [5.836, 21.981, 17.908], [3.714, 20.747, 17.716], [5.842, 24.338, 17.84], [3.682, 23.153, 17.983], [5.843, 26.815, 17.816], [3.722, 25.578, 17.692], [5.836, 29.182, 17.935], [3.686, 28.005, 17.98], [5.841, 31.66, 17.71], [3.713, 30.4, 17.732], [2.974, 17.083, 19.92], [5.092, 15.858, 19.878], [2.97, 19.528, 19.851], [5.092, 18.316, 19.888], [2.97, 21.922, 19.903], [5.093, 20.723, 19.834], [2.967, 24.389, 19.885], [5.091, 23.162, 19.912], [2.968, 26.776, 19.881], [5.092, 25.583, 19.829], [2.973, 29.241, 19.909], [5.092, 27.998, 19.912], [2.971, 31.638, 19.842], [5.094, 30.444, 19.84], [4.375, 17.088, 21.88], [2.251, 15.875, 21.88], [4.375, 19.516, 21.88], [2.251, 18.302, 21.88], [4.375, 21.943, 21.88], [2.251, 20.729, 21.88], [4.375, 24.37, 21.88], [2.251, 23.156, 21.88], [4.375, 26.797, 21.88], [2.251, 25.584, 21.88], [4.375, 29.225, 21.88], [2.251, 28.011, 21.88], [4.375, 31.652, 21.88], [2.251, 30.438, 21.88], [5.791, 17.088, 23.882], [3.667, 15.875, 23.882], [5.791, 19.516, 23.882], [3.667, 18.302, 23.882], [5.791, 21.943, 23.882], [3.667, 20.729, 23.882], [5.791, 24.37, 23.882], [3.667, 23.156, 23.882], [5.791, 26.797, 23.882], [3.667, 25.584, 23.882], [5.791, 29.225, 23.882], [3.667, 28.011, 23.882], [5.791, 31.652, 23.882], [3.667, 30.438, 23.882]]}, "notes_on_the_results": {"warnings": ["By PET-MAD's energies of known phases, these two would react, by 0.10 eV an atom. This is their contact before any new phase has grown."]}, "run_times": ["search of a film's placings with PET-MAD (128 atoms): 62 s on 16 vCPUs (Intel Xeon).", "r²SCAN+rVV10 relaxation of a slab (128 atoms): 1,049 s on 60 vCPUs (AMD EPYC).", "r²SCAN+rVV10 relaxation of a slab, 4 runs (56 to 72 atoms): 139 to 810 s each on 16 vCPUs (AMD EPYC, Intel Xeon)."]}